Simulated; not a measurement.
{"formula": "Li4CrAsO6", "space_group": "C2", "property": "band gap", "method": {"name": "HSE06, without phonons or spin–orbit coupling", "program": "dft", "known_error": "In our tests on 44 magnetic insulators of 3d metals, HSE06 missed the measured gap, mostly an edge of absorption, by 0.7 eV on average, and was usually too wide."}, "notes": ["Whether the gap is direct is judged in the zone of the magnetic cell, which is twice as large as the crystal's primitive cell and folds its bands.", "Excitations within a partly filled d shell can absorb light far below this gap.", "The remaining notes are on the crystal's structure and ground state.", "r²SCAN+U can choose the wrong magnetic order, or give one to a crystal that really has none."], "values": {"band_gap_eV": 4.87, "gap_type": "indirect", "least_direct_gap_eV": 4.99, "sizes_of_the_largest_moments_within_atomic_spheres_μB": {"Cr": 2.43}}, "structure": {"cell": {"a": 4.981, "b": 8.62, "c": 5.02, "beta": 109.59}, "sites": [["Li", "2a", 0, 0, 0], ["Li", "2a", 0, 0.3242, 0], ["Li", "2a", 0, 0.6531, 0], ["Li", "2b", 0, 0.1606, 0.5], ["Cr", "2b", 0, 0.8272, 0.5], ["As", "2b", 0, 0.4931, 0.5], ["O", "4c", 0.2168, 0.6502, 0.7254], ["O", "4c", 0.2311, 0.4868, 0.2803], ["O", "4c", 0.2388, 0.3447, 0.7242]], "relaxed_in": "r²SCAN+U (U = 1 eV on Cr)", "starting_structure": "a calculated one from the Open Quantum Materials Database"}, "ground_state": {"method": "r²SCAN+U", "program": "dft", "energy_above_hull_meV_per_atom": 59, "band_gap_eV": 3.52, "magnetic_order": "antiferromagnetic"}, "run_times": {"this_property": ["HSE06 single point with band energies (24 atoms, 36 k-points, bands at 4 k-points, spin-polarised): 52 s on 16 vCPUs (Intel Xeon)."]}}